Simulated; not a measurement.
{"what": "the N 1s XPS line at a defect", "defect": "a vacancy of Ga", "place": "6.1 Å into the GaN from interface 1, the Ga face, (0001), of GaN under Al₂O₃", "stack": "Al₂O₃ on GaN(0001)", "series": ["XPS lines: the Ga vacancy in a stack of Al₂O₃ on GaN(0001), by its depth at interface 2, the N face, (000-1), of GaN under Al₂O₃"], "model": "The clean cell has 285 atoms and is 11.5 × 11.5 Å in the plane. It repeats 13 Å of GaN and 11 Å of amorphous Al₂O₃, with no vacuum. The cell is a periodic stack of 13 Å of GaN(0001), at its own r²SCAN lattice in the plane, and 11 Å of amorphous Al₂O₃, of about 3.2 g/cm³. The channel's two faces have 14 Ga–O, 12 N–Al, 3 N–H and 1 Ga–H bonds. The film has just enough oxygen to close every shell. The learned potentials NEP89 and PET-MAD melted the film and cooled it over about 110 ps, with restraints that kept the faces' chosen bonds, the layers and a small dipole, and hindered its crystallising. It was chosen from several such quenches for a clean gap and a weak field in the channel, in r²SCAN. r²SCAN made and undid 24 defects in it, to let it settle, and relaxed its atoms and its period. A real interface has many local structures, and this is only one model. The disorder of so small a cell leaves a built-in field of about 0.9 V/nm in the film, in HSE06, which shifts its levels with depth. The Al₂O₃ has partly ordered, following the crystal, with its O in five planes, so it is no true glass, though its band edges are taken as the glass's.", "method": "XPS binding energies by ΔSCF in VASP 6.6.1, with plane waves to 420 eV and PAW potentials, in the screened hybrid HSE06, the meta-GGA r²SCAN and the GGA PBEsol, each self-consistent. A binding energy is the total energy with one core electron taken from one atom, less the ground state's, with the atoms held. The valence electrons relax about the hole. The hole is spherical and has no spin, and the other core electrons are frozen, so there are no multiplets, spin–orbit splittings, satellites or widths. The structures were relaxed beforehand in our DFT code's HSE06. The runs have the one k-point (¼, ¼, ¼). The electron leaves the cell, and the hole's periodic images are removed by this study's own solution of Komsa and Pasquarello's model, with the layers' calculated optical permittivities. That leaves a lone hole at its nearest interface, with the thick layer on each side going on for ever, and with any layer of under 8.5 Å between them as it is. No layer has free carriers. The defect has the lowest form that a search found near its site, from starts that were built by rule or proposed by learned potentials. It's named as it was built, and its bonds show what it became. Only a few of the added and near atoms have a hole. Most near ones were picked for a bond to an added atom or for the largest change of their potential in our DFT code, so they aren't typical. Each charge has the spin that a search for lower electronic states found in our DFT code, and keeps it with the hole. Of the charges that stayed at the defect, those given are up to three that HSE06 has lowest as the Fermi level crosses the gap of GaN, with the one at its top, and the neutral one of a bare O vacancy. None under −4 was tried, and those over +4 only for some impurities and added protons. The defect's own images are removed by that model too, with static permittivities, and its cell is lined up with the clean stack at the far atoms. The PAW files are Al_GW, Ga_d, H, N and O. VASP's warning from BRMIX comes once, as a charged cell's run starts from neutral atoms' densities, and is harmless there. Where mixing didn't settle, a run went on by direct minimisation, and any error from FEXCP is that first try's.", "known_errors": "Against measurements, this study's HSE06 values (r²SCAN's at metals) were off on average by 0.32 eV (28.4%) in 55 shifts of atoms at interfaces or defects (with the right sign in 50 of the 51 of 0.3 eV or more), 0.33 eV (12.1%) in 16 shifts between layers (with the right sign in 16 of the 16 of 0.3 eV or more) and 0.42 eV (42% of a typical shift of 1 eV) in 38 lines counted from another element's or from a metal's Fermi level. Our marks are 25% with nine right signs in ten for each of the first two groups, and 0.5 eV for the third. By those, the first misses. Without GeO₂'s values, whose miss led us to change Ge's PAW file, the first group was 0.29 eV (26.6%) off, and the first misses. 49 more measured values have no calculated one. A measured peak's assignment to a bonding is itself often inferred, and some were measured on another shell, as Ga's and Ge's 3d. As a test of the frozen core, HSE06's shifts between gas molecules were set against all-electron ΔSCF in PySCF: N 1s was, on average over 5 shifts, 0.07 eV (2%) off. In r²SCAN, a cell of twice the area moved six shifts in three clean stacks by up to 0.04 eV (4% of a shift of 1 eV), and a 4 × 4 mesh of k-points by up to 0.01. A shift between two layers includes this model's interface dipole. Its error can only be judged from the band offsets, which have the functional's own error too. In our DFT code's HSE06 its barrier for holes from GaN into amorphous Al₂O₃, at its (0001) face, is 0.65 eV (60%) under the median of 5 laboratories' measurements, which span 1.4 eV. In our DFT code's HSE06 its barrier for holes from GaN into amorphous Al₂O₃, at its (000-1) face, is 0.56 eV (28%) under one laboratory's measurement. Over this study's defects the size checks average 0.02, 0.03 and 0.07 eV at charges 0, ±1 and ±2 (about 9, 3 and 6% of the initial-state changes), though far-reaching forms have none. At ±3 and ±4, where few have one, the correction for the defect's images averages 0.4 eV (25%). No higher charge has one, so those are the least sure. ", "notes": ["With the defect in charge +3, a neighbouring N has moved into the vacant site; N71 lies 2.1 Å from its own site in the clean stack; N71 has moved onto the site of Ga86.", "An unpaired electron splits the lines of the atoms that it lies on, and the values are of the mean.", "No value is given where the hole moves an electron from one of the defect's orbitals to another, which sudden photoemission need not do. That is so in HSE06, r²SCAN and PBEsol for N71 in charge −1 and N72 in charge −1."], "conventions": "A shift is positive where the binding energy is higher, and counts from a layer's mean line in the clean stack: N 1s from that of the GaN. A mean line is that of the layer's regular inner atoms, with their mean initial state and the mean screening of up to three of them. A shift's initial-state part is that of the core's Kohn–Sham level in the ground state, and its final-state part is the rest, which comes from how the hole is screened. Each binding energy is calculated as a difference from the same line in a gas, and put on an absolute scale by the measured N 1s at 405.56 eV in NH₃ (as given in Huang, J. Chem. Theory Comput., 20, 7990, 2024). A shift uses no measured value. The valence edge of GaN is its bulk's, at the layer's middle in the clean stack, in each functional's own bands, and a crystal's includes spin–orbit coupling. Its distance from this cell's last filled level is our DFT code's, with r²SCAN's for PBEsol. A measurement from the Fermi level is higher by that level's height over the edge. An IAO charge is an atom's charge in our DFT code's intrinsic atomic orbitals, in HSE06, without the hole. Atoms keep their numbers in the clean stack. A depth counts from the plane that divides two layers, which an interface's own atoms can lie on either side of. Interface 1 is the Ga face, (0001), of GaN under Al₂O₃. Interface 2 is the N face, (000-1), of GaN under Al₂O₃. Added atoms follow the last. A change is an atom's binding energy with the defect, less its own in the clean stack. Places in Å count from the defect's centre, with z across the layers. In the model of the images the defect is three Gaussian charges of either sign, at that centre and 4 Å above and below it, which add up to its own and are fitted to the far atoms' levels. A size check is what a cell of twice the area, relaxed again, would add to a line's initial-state part, going by the potential at that atom in our DFT code's HSE06. The values don't include it.", "mean_lines_of_the_clean_stack": [{"line": "N 1s", "layer": "GaN", "inner_atoms": 45, "of_which_a_hole_counts_in_the_mean": 1, "shift_eV": "the zero", "N 1s binding energy from the valence edge of GaN, eV": {"HSE06": 395.28, "r²SCAN": 395.74, "PBEsol": 396.2}, "standard_deviation_of_their_initial_state_shifts_in_PBEsol_eV": 0.04, "slope_of_the_layer's_initial_state_shifts_along_z_in_PBEsol_eV_per_nm": -0.08, "part of the line that is screening by the other layers, in the continuum model, eV": 0.04}], "the_same_atoms_in_the_clean_stack": [{"atom": "N71", "place": "6.1 Å into the GaN from interface 2", "bonds_angstrom": {"Ga85": 1.941, "Ga86": 1.944, "Ga89": 1.946, "Ga56": 1.952}, "iao_charge": -0.85, "N 1s shift, eV": {"HSE06": -0.01, "r²SCAN": -0.01, "PBEsol": -0.01}, "parts_of_PBEsol's_shift_eV": {"initial_state": -0.02, "final_state": 0.01}}, {"atom": "N72", "place": "6.2 Å into the GaN from interface 2", "bonds_angstrom": {"Ga86": 1.941, "Ga57": 1.942, "Ga87": 1.947, "Ga90": 1.952}, "iao_charge": -0.86, "N 1s shift, eV": {"HSE06": -0.02, "r²SCAN": -0.02, "PBEsol": -0.01}, "parts_of_PBEsol's_shift_eV": {"initial_state": -0.03, "final_state": 0.02}}], "with_the_defect": [{"charge": "+3", "net_spin_moment_mu_B": 0, "Fermi levels at which our DFT code's HSE06 has it lowest of the charges that stayed at the defect, in eV over the valence edge of GaN where that layer comes nearest, in a gap of 3.21 eV": [0.27, 1.0], "place": "6.1 Å into the GaN from interface 1", "new_bonds_angstrom": {"N11–Ga56": 2.09, "N68–N71": 1.54, "N71–N72": 1.52, "N71–N101": 1.53}, "broken_bonds_angstrom": {"N11–Al251": 2.96, "Ga56–N71": 3.94, "N71–Ga85": 3.66, "N71–Ga89": 3.66}, "atoms_with_a_hole": [{"atom": "N71", "which": "0.2 Å from the defect's centre", "place": "6.0 Å into the GaN from interface 1", "bonds_angstrom": {"N72": 1.524, "N101": 1.53, "N68": 1.54}, "bond_angles_degrees": [110, 111, 111], "iao_charge": 0.03, "N 1s shift, eV": {"HSE06": 5.15, "r²SCAN": 5.04, "PBEsol": 4.85}, "parts_of_PBEsol's_shift_eV": {"initial_state": 4.79, "final_state": 0.06}, "change_eV": {"HSE06": 5.16, "r²SCAN": 5.06, "PBEsol": 4.86}, "parts_of_PBEsol's_change_eV": {"initial_state": 4.81, "final_state": 0.05}, "size_check_eV": -0.02}, {"atom": "N72", "which": "1.6 Å from the defect's centre", "place": "6.4 Å into the GaN from interface 2", "bonds_angstrom": {"N71": 1.524, "Ga87": 2.023, "Ga57": 2.048, "Ga90": 2.099}, "iao_charge": -0.55, "N 1s shift, eV": {"HSE06": 2.25, "r²SCAN": 2.2, "PBEsol": 2.13}, "parts_of_PBEsol's_shift_eV": {"initial_state": 2.34, "final_state": -0.21}, "change_eV": {"HSE06": 2.27, "r²SCAN": 2.21, "PBEsol": 2.14}, "parts_of_PBEsol's_change_eV": {"initial_state": 2.37, "final_state": -0.23}, "size_check_eV": -0.06}], "near_atoms_angstrom": {"N71": [-0.13, 0.13, 0.08], "N72": [0.25, 1.52, -0.42], "N68": [-1.51, -0.3, -0.44], "N101": [-0.09, 0.11, 1.61], "Ga57": [0.4, 1.7, -2.46], "Ga116": [1.26, -1.21, 2.48], "Ga53": [-1.71, -0.5, -2.51], "Ga81": [-2.13, -2.24, 0.02], "Ga90": [2.17, 2.21, 0.07], "Ga113": [-1.81, -0.44, 2.49], "Ga117": [0.4, 1.88, 2.52], "N41": [-0.02, 0.0, -3.17], "Ga82": [-3.08, 0.85, 0.05], "Ga87": [-0.97, 3.06, 0.05], "Ga85": [0.81, -3.4, 0.09], "Ga89": [3.44, -0.69, 0.12], "N100": [0.87, -3.03, 1.92]}, "PBEsol's initial-state changes of the near atoms' lines, with no hole, eV": {"N71 1s": 4.81, "N72 1s": 2.37, "N68 1s": 2.32, "N101 1s": 2.35, "Ga57 2p": 1.04, "Ga116 2p": 1.36, "Ga53 2p": 1.06, "Ga81 2p": 1.27, "Ga90 2p": 1.27, "Ga113 2p": 1.01, "Ga117 2p": 1.04, "N41 1s": 0.71, "Ga82 2p": 0.96, "Ga87 2p": 0.99, "Ga85 2p": 1.82, "Ga89 2p": 1.82, "N100 1s": 1.3}}, {"charge": "−1", "net_spin_moment_mu_B": 2, "hirshfeld_spins_in_dft's_HSE06": {"N71": 0.74, "N72": 0.74}, "Fermi levels at which our DFT code's HSE06 has it lowest of the charges that stayed at the defect, in eV over the valence edge of GaN where that layer comes nearest, in a gap of 3.21 eV": [1.42, 1.83], "place": "6.1 Å into the GaN from interface 1", "atoms_with_a_hole": [{"atom": "N71", "which": "2.2 Å from the defect's centre", "place": "6.1 Å into the GaN from interface 2", "bonds_angstrom": {"Ga85": 1.918, "Ga89": 1.925, "Ga56": 1.928}, "bond_angles_degrees": [115, 116, 117], "iao_charge": -0.58, "size_check_eV": 0.02}, {"atom": "N72", "which": "2.2 Å from the defect's centre", "place": "6.1 Å into the GaN from interface 2", "bonds_angstrom": {"Ga87": 1.924, "Ga57": 1.925, "Ga90": 1.928}, "bond_angles_degrees": [114, 116, 118], "iao_charge": -0.58, "size_check_eV": 0.0}], "near_atoms_angstrom": {"N101": [0.05, 0.04, 2.04], "N68": [-1.89, -0.54, -0.69], "N72": [0.49, 2.02, -0.66], "N71": [1.5, -1.45, -0.72], "Ga113": [-1.7, -0.47, 2.47], "Ga57": [0.41, 1.74, -2.56], "Ga116": [1.3, -1.23, 2.58], "Ga81": [-2.2, -2.25, -0.03], "Ga82": [-3.06, 0.74, -0.01], "Ga117": [0.45, 1.8, 2.55], "Ga53": [-1.79, -0.53, -2.54], "Ga85": [0.84, -3.09, 0.03], "Ga89": [3.12, -0.75, 0.05], "Ga56": [1.29, -1.29, -2.63], "Ga90": [2.25, 2.3, 0.07], "N41": [-0.01, -0.02, -3.23], "Ga87": [-0.95, 3.09, 0.04]}, "PBEsol's initial-state changes of the near atoms' lines, with no hole, eV": {"N101 1s": -1.0, "N68 1s": -1.32, "N72 1s": -0.18, "N71 1s": -0.27, "Ga113 2p": -0.53, "Ga57 2p": -0.37, "Ga116 2p": -0.55, "Ga81 2p": -0.64, "Ga82 2p": -0.63, "Ga117 2p": -0.57, "Ga53 2p": -0.64, "Ga85 2p": -0.43, "Ga89 2p": -0.42, "Ga56 2p": -0.41, "Ga90 2p": -0.43, "N41 1s": -0.27, "Ga87 2p": -0.43}}, {"charge": "−3", "net_spin_moment_mu_B": 0, "Fermi levels at which our DFT code's HSE06 has it lowest of the charges that stayed at the defect, in eV over the valence edge of GaN where that layer comes nearest, in a gap of 3.21 eV": [2.23, 3.21], "place": "6.1 Å into the GaN from interface 1", "atoms_with_a_hole": [{"atom": "N71", "which": "2.1 Å from the defect's centre", "place": "6.1 Å into the GaN from interface 2", "bonds_angstrom": {"Ga85": 1.839, "Ga56": 1.843, "Ga89": 1.844}, "bond_angles_degrees": [114, 115, 115], "iao_charge": -0.92, "N 1s shift, eV": {"HSE06": -2.64, "r²SCAN": -2.55, "PBEsol": -2.46}, "parts_of_PBEsol's_shift_eV": {"initial_state": -2.52, "final_state": 0.06}, "change_eV": {"HSE06": -2.63, "r²SCAN": -2.53, "PBEsol": -2.44}, "parts_of_PBEsol's_change_eV": {"initial_state": -2.5, "final_state": 0.06}, "size_check_eV": 0.02}, {"atom": "N72", "which": "2.1 Å from the defect's centre", "place": "6.2 Å into the GaN from interface 2", "bonds_angstrom": {"Ga87": 1.842, "Ga57": 1.843, "Ga90": 1.846}, "bond_angles_degrees": [113, 113, 117], "iao_charge": -0.92, "N 1s shift, eV": {"HSE06": -2.64, "r²SCAN": -2.54, "PBEsol": -2.45}, "parts_of_PBEsol's_shift_eV": {"initial_state": -2.51, "final_state": 0.06}, "change_eV": {"HSE06": -2.62, "r²SCAN": -2.53, "PBEsol": -2.44}, "parts_of_PBEsol's_change_eV": {"initial_state": -2.48, "final_state": 0.04}, "size_check_eV": 0.01}], "near_atoms_angstrom": {"N72": [0.47, 1.96, -0.63], "N71": [1.45, -1.41, -0.69], "N68": [-1.95, -0.55, -0.69], "N101": [0.01, 0.04, 2.25], "Ga57": [0.42, 1.75, -2.46], "Ga113": [-1.74, -0.48, 2.49], "Ga53": [-1.75, -0.51, -2.53], "Ga56": [1.31, -1.28, -2.52], "Ga116": [1.3, -1.24, 2.56], "Ga117": [0.44, 1.81, 2.51], "Ga89": [3.04, -0.77, 0.0], "Ga81": [-2.19, -2.25, -0.03], "Ga90": [2.17, 2.27, 0.02], "Ga85": [0.88, -3.02, -0.01], "Ga82": [-3.07, 0.76, -0.01], "Ga87": [-0.88, 3.05, 0.0], "N41": [0.01, -0.01, -3.23]}, "PBEsol's initial-state changes of the near atoms' lines, with no hole, eV": {"N72 1s": -2.48, "N71 1s": -2.5, "N68 1s": -2.48, "N101 1s": -2.4, "Ga57 2p": -1.36, "Ga113 2p": -1.33, "Ga53 2p": -1.37, "Ga56 2p": -1.37, "Ga116 2p": -1.35, "Ga117 2p": -1.36, "Ga89 2p": -1.39, "Ga81 2p": -1.42, "Ga90 2p": -1.42, "Ga85 2p": -1.39, "Ga82 2p": -1.38, "Ga87 2p": -1.39, "N41 1s": -1.09}}], "agreement_of_the_functionals_on_the_changes": {"margin": 0.1, "all methods": {"on_each_atom's_sign": {"agree": 4, "disagree": 0}, "on_each_pair's_order": {"agree": 5, "disagree": 0, "too_close_to_tell": 1}}, "r²SCAN against HSE06": {"on_each_atom's_sign": {"agree": 4, "disagree": 0}, "on_each_pair's_order": {"agree": 5, "disagree": 0, "too_close_to_tell": 1}, "mean_difference": 0.0075, "mean_absolute_difference_as_percent_of_the_mean_size": 2.8, "mean_absolute_difference_in_changes_between_atoms_as_percent_of_their_mean_size": 2.7}, "PBEsol against HSE06": {"on_each_atom's_sign": {"agree": 4, "disagree": 0}, "on_each_pair's_order": {"agree": 5, "disagree": 0, "too_close_to_tell": 1}, "mean_difference": -0.015, "mean_absolute_difference_as_percent_of_the_mean_size": 6.3, "mean_absolute_difference_in_changes_between_atoms_as_percent_of_their_mean_size": 6.3}}, "median minutes for one hole on 32 CPUs, with each functional starting from the last one's orbitals": {"PBEsol": 7.5, "r²SCAN": 7.9, "HSE06": 58.4}, "run_times": ["single points of the ground state in VASP, in PBEsol, then r²SCAN, then HSE06, 4 runs (284 to 285 atoms): 4,102 to 8,498 s each on 32 vCPUs (AMD EPYC, Intel Xeon).", "single points with a core hole in VASP, in PBEsol, then r²SCAN, then HSE06, 9 runs (284 to 285 atoms): 3,586 to 9,097 s each on 32 vCPUs (AMD EPYC, Intel Xeon).", "single points with a core hole in VASP, in PBEsol, then r²SCAN, 2 runs (284 atoms): 953 to 1,042 s each on 32 vCPUs (AMD EPYC)."]}